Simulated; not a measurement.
{"formula": "In5BrCl4", "space_group": "I4/m", "property": "band gap", "method": {"name": "HSE06, without phonons or spin–orbit coupling, but for the values that name the coupling", "program": "dft", "known_error": "In our tests on 31 oxides and halides of Zn, Cd, Ga, In, Ge, Sn or Sb, HSE06's gap was nearly always narrower than the measured one, by 0.55 eV on average."}, "notes": ["Coordinates of k are in the reciprocal axes of the conventional cell."], "structure": {"cell": {"a": 10.121, "c": 6.221}, "sites": [["In", "2a", 0, 0, 0], ["In", "8h", 0.1807, 0.4014, 0], ["Br", "2b", 0, 0, 0.5], ["Cl", "8h", 0.1381, 0.7276, 0]], "relaxed_in": "r²SCAN+rVV10", "starting_structure": "a calculated one from the Alexandria database"}, "values": {"band_gap_eV": 1.76, "gap_type": "direct", "valence_top_at": "zone-boundary point k = (0.5, 0, 0.5)", "conduction_bottom_at": "zone-boundary point k = (0.5, 0, 0.5)", "least_direct_gap_eV": 1.76, "band_gap_with_spin_orbit_eV": 1.74}, "ground_state": {"method": "r²SCAN+rVV10", "program": "dft", "energy_above_hull_meV_per_atom": 85, "band_gap_eV": 1.34, "magnetic_order": "none"}, "notes_on_the_results": {"notes": ["The gap with spin–orbit coupling is HSE06's, less the 0.02 eV that the coupling takes from the gap in r²SCAN on this structure."]}, "run_times": {"this_property": ["HSE06 single point with band energies (10 atoms, 45 k-points, bands at 3 k-points): 19 s on 16 vCPUs (Intel Xeon).", "r²SCAN single point, 2 runs (10 atoms): 7 s (32 k-points) and 14 s (160 k-points) on 4 vCPUs (Intel Xeon).", "r²SCAN single point with band energies, 2 runs (10 atoms, 32 k-points): 13 s (bands at 37 k-points) and 15 s (bands at 38 k-points) on 4 vCPUs (Intel Xeon).", "r²SCAN+SOC single point with band energies (10 atoms, 32 k-points, with a search for the band edges over many further k-points): 9 s on 16 vCPUs (Intel Xeon).", "Together these used 11 vCPU-minutes.", "Of these, the runs added for a study of the band edges with spin–orbit coupling (methods run: r²SCAN, r²SCAN+SOC) used 5.7 vCPU-minutes.", "A calculation may also rest on runs that weren't added for it."]}}